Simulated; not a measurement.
{"formula": "Hf3N4", "space_group": "I-43d", "property": "relaxed structure and ground state", "method": {"name": "rVV10", "program": "VASP 6.6.1", "in_general": "The crystal is relaxed with density functional theory in VASP, a plane-wave PAW code, using rVV10, a nonlocal van der Waals functional, with spin. DFT starts from a learned potential's guess (PET-MAD or PET-OMat) where that lies near the starting structure, and from the starting structure too where the guess goes far. A few collinear magnetic orders are tried wherever a moment survives, and the relaxation keeps the starting symmetry unless such an order lowers it. All this is at 0 K, for perfectly ordered crystals, without zero-point energy, spin–orbit coupling or a Hubbard U. VASP gives the energies, forces and stresses, and our own optimiser moves the atoms and the cell, with the stress corrected for the finite cutoff."}, "values": {"volume_Å3_per_atom": 11.15, "density_g_per_cm3": 12.58, "formation_energy_eV_per_atom": -1.608, "band_gap_eV": 1.07, "least_direct_gap_eV": 1.07, "magnetic_order": "none"}, "structure": {"cell": {"a": 6.785}, "sites": [["Hf", "12a", 0.375, 0, 0.25], ["N", "16c", 0.0654, 0.0654, 0.0654]], "relaxed_in": "rVV10", "starting_structure": "a measured one from the Crystallography Open Database", "before_relaxation": {"space_group": "I-43d", "cell": {"a": 6.701}, "sites": [["Hf", "12a", 0.375, 0, 0.25], ["N", "16c", 0.063, 0.063, 0.063]]}}, "measured": ["Measured at an unlisted temperature: a = 6.701 Å (Zerr et al., Nature Materials, 2003; COD 1533300). That crystal was made under high pressure. The relaxed volume is 3.8% larger. In the measured cell, the relaxed fractional coordinates put every atom within 0.03 Å of its measured place."], "notes_on_the_results": {"notes": ["Relaxed Hf₃N₄: space group I-43d, 14 atoms in the primitive cell, 11.15 Å³ per atom, 12.58 g/cm³", "Neighbours: Hf has 8 N (4 at 2.22 and 4 at 2.49 Å) and 12 Hf (8 at 3.17 and 4 at 3.79 Å). N has 6 Hf (3 at 2.22 and 3 at 2.49 Å).", "Formation energy: −1.608 eV per atom, from hcp Hf (space group P6_3/mmc) and N₂ molecules.", "Magnetism: no moments survive from a start with parallel spins.", "Band gap (rVV10): 1.07 eV, direct, at Γ."]}, "run_times": {"this_calculation": ["VASP, rVV10 single point, 2 runs (14 atoms): 26 s (3×3×3 k-mesh, spin-polarised, light settings) and 38 s (5×5×5 k-mesh) on 16 vCPUs.", "The learned potential PET-OMat, finite-difference Hessian to precondition DFT's relaxation (14 atoms): 9 s on 4 vCPUs (AMD EPYC).", "VASP, rVV10 relaxation (14 atoms, 3×3×3 k-mesh, 4 steps): 80 s on 16 vCPUs (AMD EPYC).", "VASP, rVV10 single point with band energies (14 atoms, 4×4×4 k-mesh, bands at 34 k-points): 96 s on 16 vCPUs (Intel Xeon).", "Together these used 65 vCPU-minutes."]}}